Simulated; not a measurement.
{"formula": "TaC", "space_group": "Fm-3m", "property": "the elastic constants, and the bulk, shear and Young's moduli", "method": {"name": "small strains, starting from the crystal as relaxed in PBE", "program": "our DFT code", "run_in": "PBE", "as_run": ["Our DFT code strained the relaxed crystal, in PBE."], "in_general": "The cell is strained slightly along each independent direction, its atoms are relaxed, and the elastic constants are read from the stresses, in the ground state's own method and magnetic order. The moduli are Hill's means for a dense polycrystal at 0 K. They say how a perfect crystal gives at first, and nothing of when it yields or breaks. Our DFT code, VASP or ABINIT gives the forces and stresses, and our own scripts fit the constants to them. Outside our DFT code they also relax the atoms, and they correct VASP's stress for its cutoff."}, "notes": ["Our DFT code strained the relaxed crystal, in PBE."], "structure": {"cell": {"a": 4.475}, "sites": [["Ta", "4a", 0, 0, 0], ["C", "4b", 0.5, 0.5, 0.5]], "relaxed_in": "PBE", "starting_structure": "a measured one from the Crystallography Open Database"}, "values": {"bulk_modulus_in_GPa": 326, "shear_modulus_in_GPa": 220, "Young's_modulus_in_GPa": 538}, "notes_on_the_results": {"notes": ["Elastic constants in GPa (atoms relaxed under strains of about 2%): C₁₁ = 726, C₁₂ = 126, C₄₄ = 178.", "A polycrystal, by Hill's mean: bulk modulus 326 GPa, shear modulus 220 GPa, Young's modulus 538 GPa, Poisson's ratio 0.22."]}, "run_times": {"this_calculation": ["Our DFT code, PBE relaxation in a fixed cell for the elastic constants, 2 runs (2 atoms, 26×26×26 k-mesh, 1 step): 3 s each on 16 vCPUs (AMD EPYC)."]}}